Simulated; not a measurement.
{"formula": "HfTe2", "space_group": "P-3m1", "property": "relaxed structure and ground state", "method": {"name": "r²SCAN+rVV10", "program": "dft", "spin_orbit_shift_from": {"band gap": "r²SCAN+rVV10+SOC", "formation energy": "r²SCAN+rVV10+SOC"}, "in_general": "The crystal is relaxed with density functional theory in a plane-wave PAW code, using r²SCAN+rVV10, with spin. That is r²SCAN, a meta-GGA functional, with the nonlocal rVV10 term for dispersion forces. DFT starts from a learned potential's guess (PET-MAD or PET-OMat) where that lies near the starting structure, and from the starting structure too where the guess goes far. A few collinear magnetic orders are tried wherever a moment survives, and the relaxation keeps the starting symmetry unless such an order lowers it. All this is at 0 K, for perfectly ordered crystals, without zero-point energy, spin–orbit coupling or a Hubbard U.", "caveats": ["In tests, the formation energies of hafnium's oxides and nitrides differed by up to 0.07 eV per atom between programs that used the same functional."]}, "values": {"volume_Å3_per_atom": 30.86, "density_g_per_cm3": 7.78, "formation_energy_eV_per_atom": -0.981, "cohesive_energy_eV_per_atom": 4.88, "band_gap_eV": 0.0, "formation_energy_with_spin_orbit_eV_per_atom": -0.977, "band_gap_with_spin_orbit_eV": 0.0, "magnetic_order": "none"}, "structure": {"cell": {"a": 3.977, "c": 6.758}, "sites": [["Hf", "1a", 0, 0, 0], ["Te", "2d", "1/3", "2/3", 0.2579]], "relaxed_in": "r²SCAN+rVV10", "starting_structure": "a calculated one from the Materials Project", "before_relaxation": {"space_group": "P-3m1", "cell": {"a": 3.992, "c": 7.032}, "sites": [["Hf", "1a", 0, 0, 0], ["Te", "2d", "1/3", "2/3", 0.2473]]}}, "notes_on_the_results": {"notes": ["Relaxed HfTe₂: space group P-3m1, 3 atoms in the primitive cell, 30.86 Å³ per atom, 7.78 g/cm³", "Neighbours: Hf has 6 Te at 2.88 Å [HfTe₆ octahedron]. Te has 3 Hf at 2.88 Å. The shortest Hf–Hf distance is 3.98 Å.", "The strongest bonds, judged by their lengths, form layers, and the shortest contact between those is Te–Te at 4.00 Å.", "Formation energy: −0.981 eV per atom, from hcp Hf (space group P6_3/mmc) and trigonal Te (space group P3_121).", "Magnetism: no moments. No lower state came from starting with parallel spins.", "Band gap (r²SCAN+rVV10): none, as the valence and conduction bands overlap, by at least 0.23 eV. The density of states at the Fermi level, averaged over about 0.1 eV, is 0.12 per eV per atom.", "Band gap in r²SCAN+rVV10, with spin–orbit coupling: none, as the valence and conduction bands overlap by at least 0.57 eV. Without it there is none, as they overlap by at least 0.23 eV. The two overlaps come from different k-points, so a change in them needn't all be the coupling's. The coupling raises the density of states at the Fermi level by 0.09 per eV per atom, to 0.21.", "In r²SCAN+rVV10 the coupling raises the formation energy by 0.004 eV per atom, to −0.977."]}, "run_times": {"this_calculation": ["r²SCAN+rVV10 single point, 4 runs (3 atoms): from 5 s (450 k-points, light settings) to 9 s (450 k-points, spin-polarised, light settings) on 4 vCPUs (AMD EPYC), summing to 28 s.", "r²SCAN+rVV10 relaxation (3 atoms, 450 k-points, 6 steps): 12 s on 4 vCPUs (AMD EPYC).", "r²SCAN+rVV10 relaxation (3 atoms, 2,890 k-points, 5 steps): 15 s on 16 vCPUs (AMD EPYC).", "r²SCAN+rVV10 single point with band energies, 2 runs (3 atoms, 576 k-points): 8 s (bands at 21 k-points) and 10 s (bands at 320 k-points) on 4 vCPUs (AMD EPYC).", "r²SCAN+rVV10 single point with band energies (3 atoms, 576 k-points, bands at 943 k-points): 9 s on 16 vCPUs (AMD EPYC).", "r²SCAN+rVV10 single point with density of states (3 atoms, 1,944 k-points): 17 s on 4 vCPUs (AMD EPYC).", "r²SCAN+rVV10+SOC single point with density of states (3 atoms, 1,944 k-points): 17 s on 16 vCPUs (AMD EPYC).", "r²SCAN+rVV10+SOC single point with band energies (3 atoms, 1,944 k-points, bands at 9 k-points): 14 s on 16 vCPUs (AMD EPYC).", "Together these used 20 vCPU-minutes."]}}